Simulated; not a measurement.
{"formula": "K2BaPu2O7", "space_group": "I4/mmm", "property": "relaxed structure and formation energy", "method": {"name": "r²SCAN+U (U = 1 eV on Pu)", "program": "dft", "known_error": "On 18 oxides and halides of Np and Pu in our tests, each left out of the fit of its elements' energies, it missed measured formation enthalpies by 0.04 eV per atom on average, but, partly against estimated enthalpies, it put some halides 0.05 to 0.27 too low."}, "notes": ["A learned potential took the relaxation's first steps, and DFT finished it. No distortion of lower symmetry was looked for, except any that an order of spins or orbitals brings, so the crystal may be unstable against one.", "The values with spin–orbit coupling rest on a further run, with no atom moved and the spins started along c. All the others leave it out.", "The hull is built from a list of measured and predicted phases of these elements, in the same method. Most of those were relaxed by a learned potential and then loosely by DFT, which in a few left the potential's cell as it was.", "The energies of the metals with a U, and of O₂, F₂ and Cl₂, each have a shift that is fitted to measured formation enthalpies.", "The density takes Pu's mass number as 244.", "A label such as O1 counts that element's sites, in the structure's order.", "The formation energy is relative to bcc K, bcc Ba, Pu's fitted energy and O₂'s fitted energy.", "Our list of phases has no other structure of this formula, so none was compared.", "The moments on plutonium are the spins alone, without the orbital moment, which opposes the spin and is usually as large or larger. The real moments on plutonium, and their order, may be quite different, or they may vanish.", "Plutonium has no stable isotope, so this crystal is radioactive.", "Its gap is called direct or indirect in the zone of the magnetic cell, which is 4 times as large as the crystal's primitive cell and folds its bands.", "The formation energy isn't corrected for spin–orbit coupling.", "In our tests on NpO₂ and PuO₂, the gap in r²SCAN+U was 0.9 to 1.4 eV too narrow (against the measured gaps in McCleskey et al., J. Appl. Phys. 113, 013515, 2013).", "r²SCAN+U can choose the wrong magnetic order, or give one to a crystal that really has none."], "caution": "Some of these results are doubtful; see the notes after them.", "values": {"formation_energy_eV_per_atom": -2.843, "energy_above_hull_meV_per_atom": 6, "band_gap_eV": 1.6, "gap_is_direct": true, "least_direct_gap_eV": 1.6, "density_g_per_cm3": 6.56, "volume_Å3_per_atom": 17.21, "magnetic_order": "antiferromagnetic", "kind_of_order_is_decided_in_this_method": true, "net_moment_μB_per_formula_unit": 0.0, "band_gap_with_spin_orbit_eV": 1.54, "dimensions_of_bonding": 3, "is_polar": false, "nearest_neighbours_Å": {"Pu–O": 1.96, "K–O": 2.64, "Ba–O": 2.94}, "neighbours": {"K": "9 O (1 at 2.64, 4 at 3.07 and 4 at 3.10 Å)", "Ba": "12 O (8 at 2.94 and 4 at 3.07 Å) [BaO₁₂ cuboctahedron]", "Pu": "6 O (1 at 1.96, 1 at 2.17 and 4 at 2.18 Å) [PuO₆ octahedron, uneven bonds, angles 85 to 95°]", "O1": "2 Pu at 2.17 Å (180° apart) and 4 Ba at 3.07 Å", "O2": "1 Pu at 1.96 Å and 5 K (1 at 2.64 and 4 at 3.07 Å)", "O3": "2 Pu at 2.18 Å (170° apart), 2 Ba at 2.94 Å and 2 K at 3.10 Å"}, "shortest_distances_of_other_pairs_Å": {"K–Pu": 3.68, "Ba–Pu": 3.76}, "lowest_mixture_of_other_formulas": [{"formula": "KBaPuO4", "space_group": "I4mm", "share_of_atoms": 0.583, "formation_energy_eV_per_atom": -2.882, "structure_is_from": "Alexandria"}, {"formula": "K2PuO4", "space_group": "I4/mmm", "share_of_atoms": 0.292, "formation_energy_eV_per_atom": -2.456, "structure_is_from": "the Materials Project"}, {"formula": "PuO2", "space_group": "Fm-3m", "share_of_atoms": 0.125, "formation_energy_eV_per_atom": -3.613, "structure_is_from": "the Materials Project"}], "energy_above_that_mixture_meV_per_atom": 6}, "structure": {"cell": {"a": 4.342, "c": 21.909}, "sites": [["K", "4e", 0, 0, 0.1913], ["Ba", "2a", 0, 0, 0], ["Pu", "4e", 0, 0, 0.4012], ["O", "2b", 0, 0, 0.5], ["O", "4e", 0, 0, 0.3117], ["O", "8g", 0, 0.5, 0.0904]], "relaxed_in": "r²SCAN+U (U = 1 eV on Pu)", "before_relaxation": {"source": "a calculated one from the Alexandria database", "space_group": "I4/mmm", "cell": {"a": 4.353, "c": 22.175}, "sites": [["K", "4e", 0, 0, 0.1915], ["Ba", "2a", 0, 0, 0], ["Pu", "4e", 0, 0, 0.4019], ["O", "2b", 0, 0, 0.5], ["O", "4e", 0, 0, 0.313], ["O", "8g", 0, 0.5, 0.0901]]}}, "notes_on_the_results": {"notes": ["Through its 12 O, Ba shares faces with 4 Ba and 8 Pu, and corners with 4 Ba. Through its 6 O, Pu shares faces with 4 Ba, and corners with 5 Pu (Pu–O–Pu 170 to 180°). That count leaves out K.", "The relaxed crystal is itself among the listed phases, one from Alexandria.", "An order of the f orbitals shifts atoms by up to 0.08 Å, which is averaged out in the structure that is given.", "Occupations of the f shells' natural orbitals, out of 1 for each spin, with U = 1 eV on Pu: Pu, majority 0.99, 0.98 × 2, 0.41, 0.27, 0.26, 0.05 and minority 0.24, 0.18 × 2, 0.09, 0.08, 0.06, 0.00. These 5f orbitals are found without spin–orbit coupling, which would mix them, so the real states are combinations of them.", "The electrons with a U may settle in several states, and this is the lowest that a search found in this cell. The orbitals with a U have less symmetry than the starting structure, and the atoms were free to follow."]}, "run_times": {"relaxation_and_ground_state": ["The learned potential PET-OMat, first guess at the structure, which DFT may not use (12 atoms): 10 s on 4 vCPUs (Intel Xeon).", "r²SCAN+U single point, 18 runs: from 14 s (12 atoms, 40 k-points, light settings) to 2.2 min (12 atoms, 48 k-points, spin-polarised) on 4 vCPUs, summing to 13 min.", "r²SCAN+U single point, 7 runs (spin-polarised): from 26 s (12 atoms, 64 k-points) to 3.5 min (48 atoms, 12 k-points, light settings) on 16 vCPUs, summing to 9.5 min.", "r²SCAN+U search for the lowest filling of the orbitals, 2 runs (12 atoms, spin-polarised, light settings): 2.3 min (15 k-points) and 2.5 min (25 k-points) on 4 vCPUs (AMD EPYC).", "r²SCAN+U search for the lowest filling of the orbitals (48 atoms, 9 k-points, spin-polarised, light settings): 5.9 min on 16 vCPUs (Intel Xeon).", "r²SCAN+U relaxation (12 atoms, 64 k-points, spin-polarised, 8 steps): 2.9 min on 4 vCPUs (AMD EPYC).", "r²SCAN+U relaxation, 7 runs (spin-polarised): from 67 s (12 atoms, 48 k-points, 5 steps) to 35 min (48 atoms, 16 k-points, 20 steps) on 16 vCPUs, summing to 48 min.", "r²SCAN+U relaxation (48 atoms, 48 k-points, spin-polarised, 2 steps): 8.7 min on 32 vCPUs (AMD EPYC).", "r²SCAN+U relaxation, with its SCF unconverged (48 atoms, 48 k-points, spin-polarised): 9.2 min on 16 vCPUs (Intel Xeon).", "r²SCAN+U single point with band energies, 3 runs (48 atoms, spin-polarised): from 2.3 min (48 k-points, bands at 10 k-points) to 6.3 min (48 k-points, bands at 34 k-points) on 16 vCPUs, summing to 11 min.", "r²SCAN+U+SOC single point with band energies (48 atoms, 15 k-points, bands at 8 k-points): 24 min on 16 vCPUs (AMD EPYC).", "Together these used 35 vCPU-hours."]}}